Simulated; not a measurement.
{"formula": "MnFeCo2", "space_group": "P4/mmm", "property": "magnetic ground state among collinear orders", "method": {"name": "r²SCAN", "program": "dft", "known_error": "On metals of V to Ni other than oxides and halides in our tests, it told rightly whether a magnet has a net moment or is an antiferromagnet in 82 of 96, made strong magnets' net moments 14% too large on average, and gave moments to 13 of 22 that have no magnetic order. Its competing phases and elements may have used one too. Put on one zero, their energies agreed within 0.13 meV per atom in nine of ten, but about one magnetic run in fifty ended in another state."}, "notes": ["The moments are spins alone, and a site's is that within a sphere whose radius is about 0.4 of its atom's shortest bond.", "Moments that are too large can reverse the polarisation's sign, as they do in iron.", "r²SCAN puts the magnetic metals Cr, Fe and Co too low in energy beside many of their compounds, so one that has been made can seem unstable, most of all where that element is among its competing phases.", "In our tests r²SCAN made most magnetic metals' net moments too large, a few by over half. A weak moment can be several times too large, and even a large one may not be real."], "caution": "Some of these results are doubtful; see the notes after them.", "values": {"magnetic_order": "ferromagnetic", "kind_of_order_is_decided_in_this_method": true, "net_moment_μB_per_formula_unit": 9.23, "magnetisation_T": 2.33, "site_moments_μB": {"Mn": 3.25, "Fe": 2.96, "Co": 1.74}, "spin_polarisation_at_fermi_level_percent": -20, "list_of_orders": [{"order": "parallel spins", "energy_meV_per_magnetic_atom": 0}, {"order": "spins opposed in 1/4 of the Co–Fe pairs at 2.44 Å, 1/4 of the Co–Mn pairs at 2.50 Å and none of the Co–Co pairs at 2.75 Å", "energy_meV_per_magnetic_atom": 197}, {"order": "Fe and Co opposed to Mn (spins opposed in none of the Co–Fe pairs at 2.44 Å, all of the Co–Mn pairs at 2.50 Å and none of the Co–Co pairs at 2.75 Å)", "energy_meV_per_magnetic_atom": 273}, {"order": "Fe opposed to Mn (spins opposed in all of the Co–Fe pairs at 2.44 Å, none of the Co–Mn pairs at 2.50 Å and none of the Co–Co pairs at 2.75 Å) (0.8 μB on Co)", "energy_meV_per_magnetic_atom": 404}]}, "structure": {"cell": {"a": 2.845, "c": 5.706}, "sites": [["Mn", "1a", 0, 0, 0], ["Fe", "1b", 0, 0, 0.5], ["Co", "2h", 0.5, 0.5, 0.2588]], "relaxed_in": "r²SCAN", "starting_structure": "a guess, made by putting other elements into another crystal's structure, and relaxing or resizing it with learned potentials"}, "ground_state": {"method": "r²SCAN", "program": "dft", "energy_above_hull_meV_per_atom": 19}, "notes_on_the_results": {"notes": ["By their coarse meshes of k-points, the list's energies can be several meV off.", "The polarisation is averaged over about 0.1 eV, and is negative since it favours the minority spin.", "This is the lowest state found from 18 collinear starts. The list's distances and energies, per Mn or Fe or Co atom, are from rougher runs with fewer k-points, on the structure relaxed from parallel spins. With the two compared states relaxed and with the full k-points, the best other state of short period (spins opposed in half of the Co–Fe pairs at 2.44 Å, half of Co–Mn at 2.50 Å and none of Co–Co at 2.75 Å) lies 254 meV per Mn or Fe or Co atom higher. An order that turns over less often, as with two layers up and two down, lies closer to parallel spins, at +177 meV per Mn or Fe or Co atom with the full k-points, but isn't counted as the best other state. The list leaves out further states, from +283 up."]}}